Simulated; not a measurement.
{"title": "Cu dissolved in Au", "series": ["Cu in elemental metals, on the host's site", "Guests in Au, on the host's site"], "method": "Plane-wave PAW DFT in our DFT code, in a neutral periodic cell of the ideal crystal, of fixed size, at 0 K, with no zero-point energy or spin–orbit coupling. The learned potential PET-MAD-S 1.6 proposed starting structures, and gives none of the values. r²SCAN relaxed them with quicker settings: a 2×2×2 k-mesh, a smearing of 0.2 eV, coarser grids, larger cores for a host's late metals, and plane waves that fade out around 390 eV. r²SCAN's energies are single points at those structures, on a 6×6×6 mesh (interpolated from a coarser one) with that cutoff at 450 eV and a search for lower electronic and magnetic states, and are extrapolated from a smearing of 0.1 eV to none. PBEsol, RPBE and optB86b-vdW gave single points on the coarse mesh, with spin only where r²SCAN has moments and with those structures stretched to each one's own lattice, and take r²SCAN's correction for the mesh.", "definitions": "A solution energy is that of putting one guest atom in the crystal, and is positive where that costs energy. The guest comes from face-centred cubic Cu. A removed host atom joins the host. A relaxation volume is by how much the defect would swell a free crystal, from the cell's pressure. The strain energy is roughly what that swelling would take off the solution energy, and hasn't been taken off. A route's highest saddle includes the making of any vacancy, and so is its activation energy in equilibrium, along its easiest direction. Routes and sites that aren't listed aren't compared, and may be lower.", "known_errors": "These solution energies haven't been checked against measurements. In metals, solutes' activation energies by vacancies were on average 6% off the measured ones, and their differences 74%. That misses our mark for the differences. In tests, a final mesh 1.6 times as dense moved 9 solution energies by 0.03 eV on average (0.9% of their size, and 0.06 eV at most). Cells of twice the size moved 15 solution energies by 0.05 eV on average (1.4% of their size, and 0.19 eV at most). VASP in our DFT code's place moved 9 solution energies by 0.01 eV on average (0.3% of their size, and 0.03 eV at most).", "host": {"name": "Au", "structure": "face-centred cubic", "space_group": "Fm-3m (225)", "r²SCAN lattice constants, Å": [4.125, 4.125, 4.125], "r²SCAN bulk modulus, GPa": 154, "supercell": "108 sites, at least 12.37 Å from their images"}, "sites": {"on the Au site": {"solution energy, eV": {"r²SCAN": 0.0, "PBEsol": 0.01, "RPBE": -0.04, "optB86b-vdW": 0.0}, "agreement": "r²SCAN, PBEsol, RPBE and optB86b-vdW put it from -0.04 to 0.01 eV, and differ on its sign.", "in r²SCAN": {"guest's nearest atoms' distances, Å": {"Au": [2.86, 2.86, 2.86, 2.86, 2.86, 2.86, 2.86, 2.86, 2.86, 2.86, 2.86, 2.86]}, "guest's Bader charge, e": 0.44, "guest's Bader volume, Å³": 11.7, "guest's moment, μB": 0.0, "relaxation volume, Å³": -5.0, "those distances in the perfect crystal, Å": {"Au": [2.92, 2.92, 2.92, 2.92, 2.92, 2.92, 2.92, 2.92, 2.92, 2.92, 2.92, 2.92]}, "guest's distance from the site, Å": 0.0, "largest move of a host atom, Å": 0.06, "strain energy of the fixed cell, eV": 0.01, "atoms around the guest (x y z from it, Å)": "Au -2.02 -2.02 0.00; Au -2.02 0.00 -2.02; Au 0.00 -2.02 2.02; Au -2.02 0.00 2.02; Au -2.02 2.02 0.00; Au 2.02 0.00 2.02; Au 0.00 -2.02 -2.02; Au 2.02 0.00 -2.02; Au 2.02 -2.02 0.00; Au 0.00 2.02 2.02; Au 0.00 2.02 -2.02; Au 2.02 2.02 0.00"}}}, "compared": {"each route's highest saddle over the guest on its lowest site, eV": {"by vacancies": {"r²SCAN": 0.93, "PBEsol": 1.29, "RPBE": 0.78, "optB86b-vdW": 1.16}}}, "run_times": ["r²SCAN relaxation of the perfect supercell, in our DFT code (108 atoms): 112 s on 16 vCPUs (AMD EPYC).", "r²SCAN single points at the full cutoff, on the fine mesh with a search for lower electronic states, and on the coarse mesh, in our DFT code, 2 runs (108 atoms): 39 to 42 s each on one H100.", "single points in PBEsol, RPBE, optB86b-vdW, in our DFT code, 2 runs (108 atoms): 12 to 16 s each on one H100.", "relaxations of a reference crystal or molecule in each functional, in our DFT code, 4 runs (1 atoms): 7 to 14 s each on 8 vCPUs (AMD EPYC, Intel Xeon).", "a search for single sites' forms with the learned potential PET-MAD-S 1.6, which only proposes structures (108 atoms): 162 s on 4 vCPUs (AMD EPYC).", "r²SCAN relaxations of one site, in our DFT code (108 atoms): 100 s on 8 vCPUs (AMD EPYC 9755)."]}